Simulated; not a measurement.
{"formula": "CrSbSe", "space_group": "P2_1/c", "property": "magnetic ground state among collinear orders", "method": {"name": "r²SCAN", "program": "dft", "known_error": "On insulators without a U in our tests, it told rightly whether a magnet has a net moment or is an antiferromagnet in 124 of 135, missed measured ordered moments by 0.4 μB on average, and gave an order to 9 of 22 that really have none. Its competing phases and elements may have used any of our builds. Put on one zero, their energies agreed within 0.13 meV per atom in nine of ten, but about one magnetic run in fifty ended in another state."}, "notes": ["The moments are spins alone, and a site's is that within a sphere whose radius is about 0.4 of its atom's shortest bond.", "The values with spin–orbit coupling rest on a further run, with no atom moved and the spins started along c. All the others leave it out."], "caution": "Some of these results are doubtful; see the notes after them.", "structure": {"cell": {"a": 6.656, "b": 6.432, "c": 6.551, "beta": 105.65}, "sites": [["Cr", "4e", 0.2275, 0.0107, 0.2389], ["Sb", "4e", 0.3577, 0.6263, 0.1513], ["Se", "4e", 0.1479, 0.1233, 0.8486]], "relaxed_in": "r²SCAN", "starting_structure": "a calculated one from the Alexandria database"}, "values": {"magnetic_order": "antiferromagnetic", "kind_of_order_is_decided_in_this_method": true, "net_moment_μB_per_formula_unit": 0.0, "site_moments_μB": {"Cr": [3.05, -3.05], "Se": [0.08, -0.08]}, "with_spin_orbit": {"sizes_of_spin_moments_μB": {"Cr": 3.05}}, "without_it_on_the_same_k_points": {"sizes_of_spin_moments_μB": {"Cr": 3.05}}, "list_of_orders": [{"order": "parallel spins", "energy_meV_per_magnetic_atom": 0}, {"order": "the ground state's order (spins opposed in none of the Cr–Cr pairs at 3.76 Å, all at 4.21 Å and none at 4.46 Å)", "energy_meV_per_magnetic_atom": 1.4}, {"order": "spins opposed in all of the Cr–Cr pairs at 3.76 Å, none at 4.21 Å and all at 4.46 Å", "energy_meV_per_magnetic_atom": 5.0}, {"order": "spins opposed in all of the Cr–Cr pairs at 3.76 Å, none at 4.21 Å and half at 4.46 Å", "energy_meV_per_magnetic_atom": 18.7}]}, "ground_state": {"method": "r²SCAN", "program": "dft", "energy_above_hull_meV_per_atom": 94}, "notes_on_the_results": {"notes": ["By their coarse meshes of k-points, the list's energies can be several meV off.", "Spins are parallel out to 3.73 Å, and opposed in all of the Cr–Cr pairs at 4.26 Å and in none at 4.45 Å. The spins form (100) layers 2.9 to 3.5 Å apart, two up and two down.", "This is the lowest state found from 16 collinear starts. The list's distances and energies, per Cr, are from rougher runs with fewer k-points, on the structure relaxed from parallel spins. With the two compared states relaxed and with the full k-points, this state lies 3.7 meV per Cr below parallel spins. The list leaves out further states, from +21 up. In the list, the states at 0 and +18.7 are metals.", "The ground state's band edges weren't searched for again with spin–orbit coupling, so its gap with that may be too wide.", "Without a U, the gap in r²SCAN of a compound with moments on an open d shell can be several times too narrow."]}}